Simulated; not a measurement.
{"material": "amorphous La₀.₇Er₀.₃O₁.₅ on InGaAs₂", "family": "amorphous insulators on silicon, germanium and other cubic channels", "design": {"channel": "InGaAs2", "host": "La", "guest": "Er", "share": 0.3, "nitrogen": 0}, "what": "one cell of amorphous La₀.₇Er₀.₃O₁.₅", "formula": "Er11La25O54", "method": "Quenched from the melt with the learned potential PET-MAD, which also gave the vibrations, and relaxed with its cell in r²SCAN (our DFT code). The gap with vibrations is from one snapshot, so its difference from the gap at rest is noisy. A gap is at Γ. It passes over one filled level for every 20 anions, and up to as many empty ones that are spread over fewer than ten atoms. The optical permittivity is from r²SCAN in VASP.", "check_against_measurements": {"summary": "This method failed its check, against internal photoemission from one group on 12 channels and photoemission from seven groups on silicon. Between channels, a change in the insulator's conduction edge over the channel's valence edge was 0.68 eV off (root mean square), where 0.5 was allowed and predicting no change gives 0.70. A change of insulator was 0.69 eV off for electrons, against 0.64, and 0.87 for holes, against 0.92. Without silica, both were about twice as far off as predicting no change. Against internal photoemission, the conduction edges of insulators other than silica lay 0.5 eV too low on silicon, on average, and 0.5 eV too high on germanium. Barriers for holes were 0.7 eV too high on average, and Al₂O₃'s and HfO₂'s on silicon 0.9 to 2.3 eV too high. Nine of the alloy channels weren't compared, SiGe among them. The channel's gap, which the barrier for electrons subtracts, is unchecked, as are the density, the permittivity and the bonds.", "properties": {}}, "known_limit": "Where our DFT code holds a lanthanide's 4f shell in the core, it uses pslibrary's PAW files with an added f projector. That projector was set by agreement with VASP, so a repeat in VASP isn't wholly independent.", "caveats": ["The learned potential treated Er as Y. DFT has Er with its 4f shell in the core, so the edges leave out any 4f levels.", "By our own rule, a cell is partly crystallised if its cations' strongest Bragg peak is over half a perfect crystal's. Glassy ones have 0.15 to 0.4 of it, and some lie between.", "The hybrid's gaps of these glasses can miss those of real films by about 2 eV either way. Silica's is 9.9 eV against a measured 8.9 (Afanas'ev and Stesmans, 2000)."], "quench_ps": 14.1, "partly_crystallised": true, "density_g_cm3": 6.777, "optical_permittivity_zz": 4.005, "gap_ev": {"r2scan": 3.746, "hse06": 4.767, "dielectric_dependent_pbe0": 5.499, "dielectric_dependent_pbe0_with_vibrations": 5.396}, "cations": {"Er": {"anions_around": 5.636, "median_bond_angstrom": 2.246}, "La": {"anions_around": 5.96, "median_bond_angstrom": 2.432}}, "largest_force_left_ev_angstrom": 0.059, "structure_from_learned_potential": {"lattice_angstrom": [[11.527, 0.0, 0.0], [0.0, 11.527, 0.0], [0.0, 0.0, 11.527]], "sites_fractional": [["La", 0.713, 0.4439, 0.8764], ["La", 0.6834, 0.9932, 0.9028], ["O", 0.8161, 0.0127, 0.5307], ["O", 0.2007, 0.8331, 0.5122], ["La", 0.673, 0.4421, 0.5549], ["O", 0.8679, 0.096, 0.8592], ["La", 0.0057, 0.9416, 0.8164], ["O", 0.3477, 0.8581, 0.0113], ["Er", 0.1947, 0.7281, 0.3326], ["La", 0.4883, 0.2027, 0.05], ["O", 0.6422, 0.8268, 0.9969], ["O", 0.9824, 0.8166, 0.6574], ["Er", 0.8424, 0.2073, 0.0239], ["La", 0.5079, 0.1992, 0.3601], ["O", 0.5252, 0.3306, 0.2029], ["O", 0.2736, 0.5711, 0.6828], ["O", 0.1874, 0.8116, 0.8084], ["Er", 0.2987, 0.4625, 0.8623], ["O", 0.9956, 0.8382, 0.9997], ["O", 0.9067, 0.37, 0.9425], ["La", 0.1889, 0.2058, 0.3415], ["O", 0.527, 0.0571, 0.1919], ["O", 0.5591, 0.9229, 0.4516], ["O", 0.7054, 0.1665, 0.3479], ["O", 0.1612, 0.8569, 0.2007], ["O", 0.0129, 0.0997, 0.3492], ["O", 0.1546, 0.3278, 0.8084], ["O", 0.5217, 0.3001, 0.535], ["La", 0.4779, 0.6504, 0.7259], ["O", 0.3429, 0.0739, 0.6595], ["Er", 0.0133, 0.4727, 0.8311], ["La", 0.6992, 0.9714, 0.2752], ["La", 0.3505, 0.4543, 0.1933], ["La", 0.813, 0.7231, 0.0218], ["O", 0.1314, 0.5386, 0.9549], ["Er", 0.8779, 0.2389, 0.3389], ["O", 0.3349, 0.0677, 0.3878], ["O", 0.2771, 0.1443, 0.1534], ["O", 0.8678, 0.3322, 0.508], ["La", 0.6778, 0.4663, 0.1964], ["O", 0.3978, 0.6163, 0.9187], ["La", 0.551, 0.703, 0.3887], ["La", 0.0344, 0.446, 0.4998], ["O", 0.6599, 0.0685, 0.7089], ["O", 0.0457, 0.3616, 0.3129], ["O", 0.8992, 0.8791, 0.3104], ["La", 0.5167, 0.2049, 0.7239], ["Er", 0.676, 0.9105, 0.6019], ["O", 0.6588, 0.5752, 0.0253], ["O", 0.7701, 0.8501, 0.7813], ["O", 0.3331, 0.3476, 0.0131], ["O", 0.4751, 0.0724, 0.8888], ["O", 0.7119, 0.5361, 0.3783], ["O", 0.8788, 0.594, 0.172], ["O", 0.837, 0.3353, 0.1794], ["Er", 0.8354, 0.6904, 0.6999], ["O", 0.0298, 0.0777, 0.6468], ["O", 0.432, 0.3905, 0.7487], ["Er", 0.3408, 0.9455, 0.8261], ["Er", 0.142, 0.7118, 0.6481], ["La", 0.9956, 0.9768, 0.1629], ["Er", 0.3716, 0.9305, 0.516], ["O", 0.1981, 0.5956, 0.1929], ["O", 0.1753, 0.3011, 0.5405], ["O", 0.4935, 0.5838, 0.2259], ["O", 0.4951, 0.5681, 0.5375], ["O", 0.8672, 0.6006, 0.872], ["O", 0.4555, 0.8461, 0.6851], ["La", 0.8525, 0.6884, 0.3569], ["O", 0.6607, 0.2568, 0.9654], ["La", 0.007, 0.4557, 0.1387], ["O", 0.7033, 0.3178, 0.7135], ["La", 0.3543, 0.4223, 0.5527], ["O", 0.8003, 0.0296, 0.1027], ["O", 0.3733, 0.8006, 0.3408], ["O", 0.744, 0.7397, 0.5317], ["O", 0.3368, 0.3484, 0.3593], ["La", 0.5043, 0.7117, 0.0634], ["La", 0.1747, 0.2086, 0.9904], ["La", 0.3487, 0.9587, 0.1999], ["La", 0.1799, 0.7354, 0.0096], ["O", 0.0517, 0.6395, 0.4294], ["Er", 0.1819, 0.1756, 0.6867], ["O", 0.0181, 0.1742, 0.0988], ["O", 0.6721, 0.5713, 0.7187], ["O", 0.1836, 0.0629, 0.8558], ["O", 0.68, 0.7644, 0.2466], ["La", 0.8341, 0.1688, 0.6633], ["O", 0.9946, 0.5643, 0.6647], ["La", 0.9958, 0.9455, 0.4897]]}, "structure_after_r2scan": {"lattice_angstrom": [[11.501, -0.059, -0.446], [-0.059, 11.42, -0.051], [-0.446, -0.051, 11.541]], "sites_fractional": [["La", 0.7173, 0.4495, 0.8828], ["La", 0.6964, 0.9935, 0.9003], ["O", 0.8138, 0.0153, 0.5111], ["O", 0.1896, 0.8412, 0.5111], ["La", 0.6752, 0.4425, 0.5558], ["O", 0.884, 0.1069, 0.8753], ["La", 0.0088, 0.9436, 0.8097], ["O", 0.3514, 0.845, 0.0089], ["Er", 0.1805, 0.7316, 0.3352], ["La", 0.4822, 0.1948, 0.0419], ["O", 0.6535, 0.8218, 0.9849], ["O", 0.9768, 0.8161, 0.6426], ["Er", 0.8453, 0.2157, 0.0367], ["La", 0.499, 0.2016, 0.3518], ["O", 0.5116, 0.3319, 0.1942], ["O", 0.2693, 0.5624, 0.6683], ["O", 0.1799, 0.8121, 0.8063], ["Er", 0.2923, 0.4547, 0.8393], ["O", 0.9957, 0.8498, 0.9969], ["O", 0.9158, 0.3757, 0.9593], ["La", 0.1786, 0.206, 0.3247], ["O", 0.5307, 0.0544, 0.1944], ["O", 0.5517, 0.9212, 0.4586], ["O", 0.697, 0.1874, 0.3519], ["O", 0.1657, 0.8567, 0.1945], ["O", 0.9976, 0.1067, 0.3482], ["O", 0.1234, 0.3379, 0.7895], ["O", 0.5169, 0.3008, 0.5333], ["La", 0.4793, 0.6533, 0.7087], ["O", 0.3402, 0.0634, 0.6585], ["Er", 0.0108, 0.4817, 0.8448], ["La", 0.71, 0.9839, 0.2852], ["La", 0.3431, 0.4602, 0.1718], ["La", 0.823, 0.7263, 0.0415], ["O", 0.1578, 0.5417, 0.9457], ["Er", 0.8743, 0.2484, 0.3547], ["O", 0.3275, 0.0647, 0.3824], ["O", 0.2793, 0.1327, 0.1379], ["O", 0.8707, 0.3326, 0.5278], ["La", 0.6741, 0.4588, 0.1979], ["O", 0.4352, 0.5787, 0.888], ["La", 0.5491, 0.7048, 0.3845], ["La", 0.0464, 0.4375, 0.5316], ["O", 0.6689, 0.0661, 0.7022], ["O", 0.0326, 0.3674, 0.339], ["O", 0.9328, 0.8636, 0.3101], ["La", 0.5156, 0.1918, 0.7153], ["Er", 0.6918, 0.915, 0.5928], ["O", 0.6736, 0.575, 0.0333], ["O", 0.787, 0.8616, 0.7749], ["O", 0.3262, 0.3406, 0.9946], ["O", 0.4898, 0.0592, 0.8822], ["O", 0.7116, 0.5332, 0.3804], ["O", 0.8824, 0.5983, 0.1954], ["O", 0.8339, 0.334, 0.1894], ["Er", 0.8356, 0.6931, 0.7091], ["O", 0.0318, 0.0904, 0.6543], ["O", 0.3588, 0.321, 0.7257], ["Er", 0.3386, 0.9427, 0.8215], ["Er", 0.1346, 0.7118, 0.6384], ["La", 0.0012, 0.982, 0.1657], ["Er", 0.3659, 0.9279, 0.5157], ["O", 0.1829, 0.593, 0.2006], ["O", 0.1831, 0.2812, 0.5263], ["O", 0.4899, 0.5931, 0.2066], ["O", 0.495, 0.5631, 0.5277], ["O", 0.8748, 0.6109, 0.8859], ["O", 0.4316, 0.8409, 0.6877], ["La", 0.8569, 0.6879, 0.3785], ["O", 0.6619, 0.2633, 0.9758], ["La", 0.0065, 0.4567, 0.1639], ["O", 0.7028, 0.3187, 0.7205], ["La", 0.3492, 0.4153, 0.5344], ["O", 0.8047, 0.037, 0.1111], ["O", 0.3587, 0.7909, 0.358], ["O", 0.7351, 0.7341, 0.5396], ["O", 0.3237, 0.3538, 0.3371], ["La", 0.5117, 0.705, 0.0387], ["La", 0.1584, 0.2141, 0.9817], ["La", 0.3527, 0.9512, 0.2037], ["La", 0.1724, 0.7418, 0.0087], ["O", 0.0668, 0.6291, 0.4517], ["Er", 0.1992, 0.1871, 0.6888], ["O", 0.0305, 0.1973, 0.1214], ["O", 0.677, 0.5727, 0.7214], ["O", 0.1964, 0.0685, 0.8544], ["O", 0.6858, 0.7797, 0.2629], ["La", 0.8404, 0.1767, 0.6728], ["O", 0.9874, 0.5716, 0.6785], ["La", 0.0079, 0.9605, 0.4935]]}, "run_times": ["r²SCAN and HSE06 on the channel's crystal in our DFT code (8 atoms): 279 s on 16 vCPUs (AMD EPYC).", "melt, quench and vibrations of the glass with PET-MAD, 6 runs (90 atoms): 1,551 to 2,397 s each on 4 vCPUs (AMD EPYC).", "r²SCAN relaxation of the glass in our DFT code, 6 runs (90 atoms): 178 to 2,079 s each on 16 vCPUs (AMD EPYC, Intel Xeon).", "levels of the glass in our DFT code, once with HSE06 and twice with dielectric-dependent PBE0, 6 runs (90 atoms): 244 to 489 s each on 16 vCPUs (AMD EPYC, Intel Xeon).", "melt and quench of the insulator on the channel with PET-MAD, 10 runs (225 atoms): 413 to 1,652 s each on 16 vCPUs (AMD EPYC, Intel Xeon).", "r²SCAN relaxation of the stack in our DFT code, 10 runs (225 atoms): 401 to 1,061 s each on 16 vCPUs (Intel Xeon)."]}